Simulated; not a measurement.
{"formula": "Ca2MgI6", "space_group": "P-31m", "property": "one free layer's structure and bands, and the energy to peel it off the crystal", "method": {"name": "r²SCAN+rVV10, with HSE06 for the gap that is marked so", "program": "dft", "known_error": "In our tests its exfoliation energies lay within the wide scatter of measurements for three crystals and 35% under the one measurement for a fourth, the gaps of 11 monolayers were on average a fifth narrower than tunnelling spectra give on a substrate (which itself narrows them), and the ionisation energies of three dichalcogenides were within 0.15 eV of the usual values on a substrate, so that with the narrow gaps their affinities came out 0.4 to 0.6 eV too large, while wide-gap BN's ionisation energy was 1.5 eV too small. Those tests were all without HSE06."}, "notes": ["The layer's other figures leave out spin–orbit coupling.", "The shortest contact between the crystal's layers is I–I.", "The layer was relaxed with about 14 Å of vacuum between its images, keeping its symmetry, and wasn't tested for distortions or unstable vibrations. Its cell is converged to about 0.3% by its stress, with any steps made between relaxations in fixed cells.", "The space group and the ground state are the bulk crystal's, as are the sizes of the errors in the later notes, though their warnings about the method hold for the layer too.", "The remaining notes are on the crystal's structure and ground state.", "The gap of a halide in r²SCAN+rVV10 is typically 25 to 35% too narrow, by our tests.", "With spin–orbit coupling a gap in r²SCAN+rVV10 is usually too narrow, so it needn't be nearer the real one than the gap without."], "caution": "Some of these results are doubtful; see the notes after them.", "values": {"exfoliation_energy_meV_per_Å2": 10.5, "exfoliation_energy_meV_per_atom": 58, "exfoliation_energy_from_a_better_stacking_meV_per_Å2": 10.7, "layer_band_gap_eV": 4.16, "layer_gap_is_direct": false, "layer_least_direct_gap_eV": 4.55, "layer_valence_top_at": "Γ", "layer_conduction_bottom_at": "K", "layer_band_gap_hse06_eV": 4.73, "layer_band_gap_with_spin_orbit_eV": 3.82, "layer_ionisation_energy_eV": 6.93, "layer_electron_affinity_eV": 2.77, "layer_magnetic_order": "none", "layer_thickness_between_outermost_nuclei_Å": 3.47, "layer_strain_when_freed_percent": 0.0, "layer_spacing_in_the_crystal_Å": 6.97, "shortest_contact_between_layers_Å": 4.24}, "structure": {"free_layer": {"layer_group_in_its_standard_setting": "p-31m", "cell": {"a": 7.57, "b": 7.57, "gamma": 120.0}, "columns": ["element", "x", "y", "height_Å"], "atoms": [["Ca", 0.3333, 0.6667, 0.0], ["Ca", 0.6667, 0.3333, 0.0], ["Mg", 0.0, 0.0, 0.0], ["I", 0.0, 0.3153, -1.735], ["I", 0.3153, 0.0, -1.735], ["I", 0.6847, 0.6847, -1.735], ["I", 0.0, 0.6847, 1.735], ["I", 0.3153, 0.3153, 1.735], ["I", 0.6847, 0.0, 1.735]], "relaxed_in": "r²SCAN+rVV10"}, "bulk_crystal": {"cell": {"a": 7.57, "c": 6.966}, "sites": [["Ca", "2c", "1/3", "2/3", 0], ["Mg", "1a", 0, 0, 0], ["I", "6k", 0.3162, 0, 0.2487]], "relaxed_in": "r²SCAN+rVV10", "starting_structure": "a calculated one from the Alexandria database"}}, "ground_state": {"method": "r²SCAN+rVV10", "program": "dft", "energy_above_hull_meV_per_atom": 10, "magnetic_order": "none"}, "notes_on_the_results": {"notes": ["By an estimate from runs of rigid layers, the crystal would gain 0.2 meV/Å² by sliding its layers to another stacking.", "Where the edges lie is less sure than the gap, since other valleys may come close.", "In HSE06, by the DFT code, at the same positions and without spin–orbit coupling, the layer's gap is 4.73 eV, indirect by 0.29 eV. The crystal's gap in HSE06 is 4.35 eV.", "In the DFT code's r²SCAN+rVV10, the layer's gap is 3.82 eV with spin–orbit coupling and 4.16 eV without."]}, "run_times": {"this_property": ["r²SCAN+rVV10 single point, 8 runs (9 atoms): from 11 s (36 k-points) to 16 s (12 k-points, cell with vacuum) on 4 vCPUs (Intel Xeon), summing to 1.7 min.", "r²SCAN+rVV10 relaxation in a fixed cell, 2 runs (9 atoms, 9 k-points, cell with vacuum): 23 s (3 steps) and 24 s (4 steps) on 4 vCPUs (Intel Xeon).", "r²SCAN+rVV10 single point with band energies, 2 runs (9 atoms, 9 k-points, bands at 31 k-points, cell with vacuum): 11 to 20 s each on 16 vCPUs.", "r²SCAN+rVV10 single point with band energies, 8 runs (9 atoms, 9 k-points, cell with vacuum): from 17 s (bands at 6 k-points) to 32 s (bands at 14 k-points) on 4 vCPUs (Intel Xeon), summing to 3.2 min.", "HSE06 single point with band energies (9 atoms, 12 k-points, bands at 2 k-points, cell with vacuum): 37 s on 32 vCPUs (Intel Xeon).", "HSE06 single point with band energies (9 atoms, 3×3×3 k-mesh, bands at 3 k-points): 24 s on 16 vCPUs (Intel Xeon).", "r²SCAN+rVV10+SOC single point with band energies, 2 runs (9 atoms, 12 k-points, cell with vacuum): 34 s (bands at 11 k-points) and 47 s (with a search for the band edges over many further k-points) on 16 vCPUs (Intel Xeon).", "Together these used 79 vCPU-minutes."]}}